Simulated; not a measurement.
{"formula": "Y2TaRu3", "space_group": "Cmmm", "property": "electric field gradients and quadrupole couplings", "method": {"name": "r²SCAN", "program": "dft", "known_error": "In our tests on 74 crystals, 83 quadrupole couplings of various elements lay typically 10% from the measured ones, and within 25% four times in five, though small ones can be far off."}, "notes": ["The gradients are for atoms at rest. Vzz is the tensor's principal value of largest size. A coupling is the size of eQVzz/h, for the isotope's tabulated quadrupole moment Q (Stone, IAEA, INDC(NDS)-0833, 2021). A site's number counts its element's sites in the structure's order.", "Spin–orbit coupling is left out, which can move the gradients at and beside Ta. In our tests it moved some heavy elements' by next to nothing, and Bi's in Bi₂Se₃ by over half."], "caution": "Some of these results are doubtful; see the notes after them.", "structure": {"cell": {"a": 4.65, "b": 13.951, "c": 6.72}, "sites": [["Y", "2a", 0, 0, 0], ["Y", "2d", 0, 0, 0.5], ["Y", "4i", 0, 0.3341, 0], ["Ta", "4j", 0, 0.3315, 0.5], ["Ru", "4l", 0, 0.5, 0.27], ["Ru", "8n", 0, 0.1738, 0.2767]], "relaxed_in": "r²SCAN", "starting_structure": "a guess, made by putting other elements into another crystal's structure, and relaxing or resizing it with learned potentials"}, "values": {"sites": {"Y1": {"Vzz_1e21_V_per_m2": 1.98, "asymmetry": 0.78}, "Y2": {"Vzz_1e21_V_per_m2": 4.64, "asymmetry": 0.16}, "Y3": {"Vzz_1e21_V_per_m2": -3.46, "asymmetry": 0.29}, "Ta": {"Vzz_1e21_V_per_m2": 1.33, "asymmetry": 0.14, "isotope": "181Ta", "quadrupole_coupling_size_MHz": 102, "highest_NQR_line_MHz": 21.9}, "Ru1": {"Vzz_1e21_V_per_m2": 2.45, "asymmetry": 0.59, "Vzz_axis": "along a", "isotope": "101Ru", "quadrupole_coupling_size_MHz": 27.2, "highest_NQR_line_MHz": 7.71}, "Ru2": {"Vzz_1e21_V_per_m2": -2.35, "asymmetry": 0.36, "Vzz_axis": "along a", "isotope": "101Ru", "quadrupole_coupling_size_MHz": 26.1, "highest_NQR_line_MHz": 7.64}}}, "ground_state": {"method": "r²SCAN", "program": "dft", "energy_above_hull_meV_per_atom": 0, "magnetic_order": "none"}, "notes_on_the_results": {"notes": ["At Ru1, a coarser mesh of k-points changes the gradient by 8%.", "By Löwdin's projections, Ru1's d orbitals hold 7.50 electrons, and dxy + dx²−y² − (dxz + dyz)/2 − dz² is −0.07, with z along the axis of Vzz; Ru2's d orbitals hold 7.44 electrons, and dxy + dx²−y² − (dxz + dyz)/2 − dz² is +0.04, with z along the axis of Vzz. These counts move charge from anions to cations, so they compare only between sites with like neighbours, and to about 0.03 electron. A positive imbalance makes Vzz more positive, but uneven p orbitals, which aren't counted, often outweigh it.", "At Y1, Y2, Y3 and Ta, a coarser mesh of k-points may change the gradient by up to a quarter, or by 0.04 × 10²¹ V/m² where it is small."]}, "run_times": {"this_property": ["r²SCAN single point with electric field gradients, 2 runs (12 atoms): 10 s (432 k-points) and 19 s (900 k-points) on 16 vCPUs (AMD EPYC).", "r²SCAN single point (12 atoms, 432 k-points): 18 s on 16 vCPUs (AMD EPYC).", "Together these used 13 vCPU-minutes."]}}